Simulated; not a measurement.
{"reaction": "[Ga(H₂O)₆]³⁺ + C₂H₃N₃ ⇌ [Ga(C₂H₃N₃)(H₂O)₅]³⁺ + H₂O", "what": "Binding of C₂H₃N₃, to give Ga(III) with 1 × 1,2,4-triazole, at a net charge of +3", "ligand": {"name": "1,2,4-triazole", "as_a_neutral_molecule": "C₂H₃N₃", "SMILES_without_its_movable_protons,_and_with_its_donors_numbered": "c1[n:3]c[n-:1][n:2]1"}, "about": "An equilibrium in water at 25 °C and infinite dilution, of the sort that decides what wet etches, cleans and polishes dissolve and keep in solution. A complex here has one central atom, and is given in its lowest form found, with whatever number of bound waters that has. Ions and ligands are crossed to fill series, so many of these species would really precipitate, polymerise or react further, or form too slowly to be seen, and none of that is considered.", "series": ["Binding of C₂H₃N₃, to give M(III) with 1 × 1,2,4-triazole, at a net charge of +3", "Binding of L, with a charge of 0, to give Ga(III) with 1 × L, at a net charge of +3", "Binding of C₂H₃N₃, to give Ga(III) with n × 1,2,4-triazole, at a net charge of +3"], "method": {"solvent": "There are two models of the water, both inside a continuum. The fuller one gives each solute 12 explicit outer waters, beyond any that are bound to its centre. The other has no outer waters. The continuum has no hydrogen bonds, and hydrates small or highly charged ions too weakly, so without outer waters a reaction that neutralises charge is often too favourable by many powers of ten.", "structures": "The learned potential OrbMol-v2, with a cheap continuum and corrections from DFT, searched the number of bound waters, the donors, the protons' places, the shape and the conformation. The lowest forms were then relaxed in B3LYP-D4 by PySCF, in C-PCM water with SMD's radii, with def2-SVP on H to F, def2-TZVP on heavier atoms (less the main groups' f functions), and diffuse functions on N, chalcogens and halogens. They were ranked by their free energy in ωB97M-V, the main method, less 8 kJ/mol for each bound water, which is our estimate of its gain from outer waters. The lowest was given outer waters, as were any close second and any likely form with one or two more bound waters, which may last only among outer ones. The lowest of those was then taken, by that method and the potential's vibrations, or by DFT's own where those were in doubt. It's used in every method. The model with no outer waters uses the form from which that cluster was begun, which needn't be its own lowest. Except under its clusters, a species is described below as it is with no outer waters.", "outer_waters": "The learned potential searched about 250 arrangements of the outer waters on that form, and B3LYP-D4 relaxed the whole of the likeliest cluster in which the solute keeps its protons and ligands. Its vibrations are from one-sided differences of DFT's forces, less the potential's estimate of their anharmonic error. A solute X has the chemical potential of X(H₂O)₁₂, less that of (H₂O)₁₂ at a twelfth of the liquid's concentration. One minimum so stands for the liquid's many arrangements. Bound waters may come off as it relaxes, which leaves more than 12 outer ones, and those further ones are subtracted at water's own chemical potential. The solute's conformation isn't searched again among the waters, so it may keep an inner hydrogen bond that they would really open. A free ligand, or an ion with only water's ligands, usually has the mean of two or three independent searches. Any CCSD(T) value with outer waters is ωB97M-V's, plus what CCSD(T) changes in the reaction without them, in which each proton is for this counted as H₃O⁺ less H₂O. There is none if a species has another form among the waters.", "free_energies": "All methods share the terms for nuclear motion: a rigid rotor with B3LYP-D4's unscaled harmonic vibrations, from differences of its forces, with Grimme's free-rotor entropy for modes under about 100 cm⁻¹. Small imaginary wavenumbers, which waters' nearly free turns often give, count as real. The terms include the spin's multiplicity and the symmetry number, which for a complex and its clusters is that of its donors on the nearest ideal polyhedron, halved if it's chiral and its ligand isn't. A linear complex has the whole molecule's, if that is larger. Other forms, conformers and orbital degeneracy aren't counted. Solutes are at 1 mol/L, and water is the pure liquid.", "energies": "Final energies are single points by PySCF, in the def2-TZVPD basis with density fitting, in SMD's continuum of water at 25 °C, with SMD18's radii for Br and I and at least 2 Å for each metal. Elements past Kr have def2's scalar-relativistic core potentials, and there is no other relativity, no spin–orbit coupling and no counterpoise correction. The second continuum is C-PCM, with 1.2 times the van der Waals radii (1.32 Å for H, and at least 2.4 Å for metals) and no surface tensions. The values in a vacuum are on the same structures. There most ions with two or more negative charges don't bind their last electrons, which only the basis holds in. CCSD(T) is a composite estimate of its basis limit in a vacuum, with ωB97M-V's solvation energy added: Hartree–Fock in quadruple zeta, MP2's correlation extrapolated from triple and quadruple zeta (both by PySCF), and Psi4's DLPNO-CCSD(T) less its local MP2 in triple zeta, with its normal cut-offs, but for a tight one on pairs and looser ones on triples. The bases are jun-cc-pV(n+d)Z for H, B to F and Al to Cl, cc-pwCVnZ for the d block, and aug-cc-pwCVnZ less its highest diffuse shell for the heavier p block, with core potentials from Cu on. The d block's outer cores and the heavier p block's d shells are correlated, and other cores are frozen. On 14 small reactions of ours, the local approximation was 0.014 eV (0.6% of their mean size) from canonical CCSD(T) on average, and at most 0.04 eV (3%), and bound every complex a little too weakly.", "water": "With outer waters, a water molecule's chemical potential is the step from (H₂O)₁₂ to (H₂O)₁₃, by the means of about 16 searches of each. Without them, it's that of one molecule in the continuum, at 55.34 mol/L.", "properties": "Charges, spins and Wiberg's bond orders are of ωB97M-V's orbitals in SMD, in intrinsic atomic orbitals that are built on the free atoms' Hartree–Fock orbitals. The frontier levels are that calculation's too, where the lowest empty one is often a diffuse state, and the dipole is about the centre of mass.", "tests": "Of 464 species that were searched again with twice the starts, 13 came out over 14 kJ/mol lower with outer waters, which is 2.5 powers of ten in a constant, and 13 as much higher. The largest fall was 25 kJ/mol. Of 925 searches of outer waters on ions that had several, 1 ended over 25 kJ/mol above their middle one, or the lower of two. Such a stray is left out, but wouldn't be noticed in a complex with a ligand, which nearly always has only one. In 189 reactions with no outer waters, ωB97M-V/def2-QZVPPD was 2.9 kJ/mol from the main method on average (4.2% of their free energies' mean size). In 189 reactions with no outer waters, ωB97M-V by Psi4 was 0.9 kJ/mol from the main method on average (1.3% of their free energies' mean size).", "runs": "The runs below include those on rival forms, whose warnings needn't apply to the forms that are used."}, "results": [{"model": "with 12 outer waters", "equation": "[Ga(H₂O)₆]³⁺ + C₂H₃N₃ ⇌ [Ga(C₂H₃N₃)(H₂O)₅]³⁺ + H₂O", "known_error": "Against 553 binding constants that were measured, or follow from measured constants, ωB97M-V's values with 12 outer waters were 2.5 powers of ten off on average (50% of their mean size), with a mean error of +1.8. The other methods' average misses were: PBE0-D3(BJ) 3.3, r²SCAN-D4 2.9, CCSD(T) 2.5 (on 131). Between like-charged cases that differ only in the ion or the ligand, the 2741 changes were off by 67% of their measured mean size, and 92% of the 1754 of a power of ten or more had the right sign. Within one oxidation state, the 2708 changes were off by 67% of their measured mean size, and 92% of the 1736 of a power of ten or more had the right sign. The check of ωB97M-V, whose marks were 2 powers of ten, 50% and 85%, was missed. For the 270 with a ligand that we class, like this one, as binding by one donor, the mean error was +0.3, with a standard deviation of 1.9. For the 7 with this ion, the mean error was +3.3, with a standard deviation of 3.2. Too few have this case's charges or this ligand to give an error for those.", "scatter": "Independent searches of one solute's outer waters scatter by about 6 kJ/mol, which here is a standard deviation of about 1.3 in the value.", "log₁₀ K of binding": {"ωB97M-V": 3.7, "PBE0-D3(BJ)": 3.7, "r²SCAN-D4": 3.4, "CCSD(T)": 4.2}, "agreement": "The 4 methods agree in sign, and span 0.8, or 22% of ωB97M-V's value. They share the structures and the model of the water, whose errors aren't in that spread."}, {"model": "with no outer waters", "equation": "[Ga(H₂O)₆]³⁺ + C₂H₃N₃ ⇌ [Ga(C₂H₃N₃)(H₂O)₅]³⁺ + H₂O", "known_error": "Against 553 binding constants that were measured, or follow from measured constants, ωB97M-V's values with no outer waters were 9.3 powers of ten off on average (185% of their mean size), with a mean error of +9.3. The other methods' average misses were: PBE0-D3(BJ) 10.0, r²SCAN-D4 10.1, LC-ωPBE-D3(BJ) 10.4, CCSD(T) 9.1 (on 188). Between like-charged cases that differ only in the ion or the ligand, the 2741 changes were off by 121% of their measured mean size, and 93% of the 1754 of a power of ten or more had the right sign. Within one oxidation state, the 2708 changes were off by 120% of their measured mean size, and 93% of the 1736 of a power of ten or more had the right sign. The check of ωB97M-V, whose marks were 2 powers of ten, 50% and 85%, was missed. For the 270 with a ligand that we class, like this one, as binding by one donor, the mean error was +6.9, with a standard deviation of 5.1. For the 7 with this ion, the mean error was +16.2, with a standard deviation of 8.6. Too few have this case's charges or this ligand to give an error for those.", "log₁₀ K of binding": {"ωB97M-V": 2.3, "PBE0-D3(BJ)": 2.7, "r²SCAN-D4": 1.7, "LC-ωPBE-D3(BJ)": 3.5, "CCSD(T)": 2.8}, "agreement": "The 5 methods agree in sign, and span 1.8, or 78% of ωB97M-V's value. They share the structures and the model of the water, whose errors aren't in that spread.", "in_another_continuum": {"ωB97M-V in C-PCM": 5.8}}], "free_energy's_parts_kJ_per_mol": {"ωB97M-V energy in a vacuum": -168.9, "ωB97M-V SMD solvation": 139.5, "B3LYP-D4 nuclear motion, with spin and symmetry": 16.2, "total with no outer waters": -13.2, "ωB97M-V change to the model with outer waters": -8.0, "total with 12 outer waters": -21.1}, "species": [{"species": "[Ga(H₂O)₆]³⁺", "spin": "singlet", "coordination_number": 6, "shape": "octahedral", "bonds_to_the_centre": [{"donor": "H₂O", "B3LYP-D4_lengths_Å": [1.991, 1.992, 1.993, 1.997, 1.997, 1.997], "ωB97M-V_bond_orders": [0.4, 0.4, 0.4, 0.41, 0.41, 0.41]}], "ωB97M-V_charges_e": {"Ga": 1.45, "H₂O, on average": 0.26}, "most_positive_proton": {"on": "O", "ωB97M-V_charge_e": 0.459, "B3LYP-D4_bond_length_Å": 0.974}, "ωB97M-V_levels_eV": {"highest filled": -13.334, "lowest empty": 0.024}, "ωB97M-V_dipole_D": 5.44, "ωB97M-V_SMD_solvation_energy_kJ_per_mol": -2002.0, "CCSD_T1_diagnostic": 0.0099, "B3LYP-D4_zero_point_energy_kJ_per_mol": 399.4, "symmetry_number": 24, "searched": {"relaxations by the learned potential": 264, "constitutions ranked by DFT": 7, "forms that DFT began to relax": 4}, "its_clusters_with_outer_waters": [{"hydrogen_bonds_given_to_the_outer_waters": 12, "hydrogen_bonds_taken_from_them": 1, "ωB97M-V_charge_on_them_e": 1.03, "B3LYP-D4_bonds_to_the_centre_Å": {"H₂O": [1.981, 1.985, 1.989, 1.994, 2.031, 2.034]}, "ωB97M-V_chemical_potential_less_that_with_no_outer_waters_kJ_per_mol": -91.6}, {"hydrogen_bonds_given_to_the_outer_waters": 12, "hydrogen_bonds_taken_from_them": 2, "ωB97M-V_charge_on_them_e": 1.04, "B3LYP-D4_bonds_to_the_centre_Å": {"H₂O": [1.981, 1.982, 1.991, 1.997, 2.013, 2.026]}, "ωB97M-V_chemical_potential_less_that_with_no_outer_waters_kJ_per_mol": -92.7}, {"hydrogen_bonds_given_to_the_outer_waters": 12, "hydrogen_bonds_taken_from_them": 1, "ωB97M-V_charge_on_them_e": 1.04, "B3LYP-D4_bonds_to_the_centre_Å": {"H₂O": [1.988, 1.988, 1.991, 1.993, 2.008, 2.031]}, "ωB97M-V_chemical_potential_less_that_with_no_outer_waters_kJ_per_mol": -103.5}]}, {"species": "C₂H₃N₃", "spin": "singlet", "the_ligands'_movable_protons_are_on": {"ring N (like atom 1)": 1}, "most_positive_proton": {"on": "N", "ωB97M-V_charge_e": 0.378, "B3LYP-D4_bond_length_Å": 1.02}, "ωB97M-V_most_negative_donor's_charge_e": -0.51, "ωB97M-V_levels_eV": {"highest filled": -10.079, "lowest empty": 1.347}, "ωB97M-V_dipole_D": 4.02, "ωB97M-V_SMD_solvation_energy_kJ_per_mol": -46.5, "CCSD_T1_diagnostic": 0.0138, "B3LYP-D4_zero_point_energy_kJ_per_mol": 157.5, "symmetry_number": 1, "searched": {"relaxations by the learned potential": 132, "constitutions ranked by DFT": 2, "forms that DFT began to relax": 2}, "its_clusters_with_outer_waters": [{"hydrogen_bonds_given_to_the_outer_waters": 1, "hydrogen_bonds_taken_from_them": 3, "ωB97M-V_charge_on_them_e": -0.1, "ωB97M-V_chemical_potential_less_that_with_no_outer_waters_kJ_per_mol": 20.5}, {"hydrogen_bonds_given_to_the_outer_waters": 1, "hydrogen_bonds_taken_from_them": 3, "ωB97M-V_charge_on_them_e": -0.1, "ωB97M-V_chemical_potential_less_that_with_no_outer_waters_kJ_per_mol": 21.4}, {"hydrogen_bonds_given_to_the_outer_waters": 1, "hydrogen_bonds_taken_from_them": 2, "ωB97M-V_charge_on_them_e": -0.1, "ωB97M-V_chemical_potential_less_that_with_no_outer_waters_kJ_per_mol": 20.8}]}, {"species": "[Ga(C₂H₃N₃)(H₂O)₅]³⁺", "spin": "singlet", "coordination_number": 6, "shape": "octahedral", "opposite_each_other": ["H₂O and H₂O", "H₂O and H₂O", "H₂O and ring N (like atom 3) of C₂H₃N₃"], "bonds_to_the_centre": [{"donor": "ring N (like atom 3) of C₂H₃N₃", "B3LYP-D4_lengths_Å": [1.998], "ωB97M-V_bond_orders": [0.48]}, {"donor": "H₂O", "B3LYP-D4_lengths_Å": [2.007, 2.008, 2.012, 2.015, 2.023], "ωB97M-V_bond_orders": [0.39, 0.4, 0.39, 0.4, 0.39]}], "ωB97M-V_charges_e": {"Ga": 1.39, "C₂H₃N₃": 0.35, "H₂O, on average": 0.25}, "the_ligands'_movable_protons_are_on": {"ring N (like atom 1)": 1}, "most_positive_proton": {"on": "O", "ωB97M-V_charge_e": 0.457, "B3LYP-D4_bond_length_Å": 0.974}, "ωB97M-V_levels_eV": {"highest filled": -11.019, "lowest empty": 0.148}, "ωB97M-V_dipole_D": 14.79, "ωB97M-V_SMD_solvation_energy_kJ_per_mol": -1878.1, "CCSD_T1_diagnostic": 0.0114, "B3LYP-D4_zero_point_energy_kJ_per_mol": 498.6, "symmetry_number": 4, "searched": {"relaxations by the learned potential": 528, "constitutions ranked by DFT": 34, "forms that DFT began to relax": 9}, "other_forms": [{"form": "[Ga(C₂H₃N₃)(H₂O)₅]³⁺", "spin": "singlet", "shape": "octahedral", "donors": {"ring N (like atom 1) of C₂H₃N₃": 1, "H₂O": 5}, "the_ligands'_movable_protons_are_on": {"ring N (like atom 3)": 1}, "free_energy_above_it_with_no_outer_waters_kJ_per_mol": {"ωB97M-V": -2.8, "PBE0-D3(BJ)": -3.8, "r²SCAN-D4": -5.2, "LC-ωPBE-D3(BJ)": -2.7}}], "B3LYP-D4_harmonic_wavenumbers_cm⁻¹": "10i 72 108 117 128 134 150 157 161 175 196 200 213 216 232 239 253 255 340 368 408 413 423 468 480 483 486 518 651 668 718 743 749 758 762 783 910 918 983 1035 1077 1169 1194 1296 1328 1437 1538 1583 1593 1595 1598 1604 1608 3296 3301 3570 3709 3711 3712 3714 3719 3784 3784 3784 3786 3789", "B3LYP-D4_atoms_Å": "Ga 0.000 0.000 0.000; C 0.599 1.091 2.775; N 0.088 1.296 1.518; C -0.344 2.563 1.523; N -0.095 3.067 2.725; N 0.499 2.159 3.531; H 1.036 0.150 3.100; H -0.815 3.098 0.702; O -0.113 -1.331 -1.519; O 1.854 0.497 -0.612; O -0.811 1.372 -1.228; O -1.822 -0.640 0.549; O 0.803 -1.462 1.116; H -0.304 4.012 3.057; H -0.119 -0.967 -2.422; H 0.529 -2.064 -1.513; H 2.161 1.407 -0.452; H 2.092 0.275 -1.530; H -0.257 1.681 -1.967; H -1.693 1.178 -1.594; H -2.421 -0.005 0.982; H -2.347 -1.116 -0.119; H 0.253 -2.246 1.290; H 1.689 -1.782 0.867", "forms_compared_with_outer_waters": {"about": "Each is from its own search, and as DFT left it. Their free energies are by ωB97M-V and the learned potential's vibrations, and are unsure by about 10 kJ/mol. ", "forms": [{"form": "[Ga(C₂H₃N₃)(H₂O)₅]³⁺", "spin": "singlet", "shape": "octahedral", "donors": {"ring N (like atom 3) of C₂H₃N₃": 1, "H₂O": 5}, "the_ligands'_movable_protons_are_on": {"ring N (like atom 1)": 1}, "free_energy_kJ_per_mol": 0}, {"form": "[Ga(C₂H₃N₃)(H₂O)₅]³⁺", "spin": "singlet", "shape": "octahedral", "donors": {"ring N (like atom 1) of C₂H₃N₃": 1, "H₂O": 5}, "the_ligands'_movable_protons_are_on": {"ring N (like atom 3)": 1}, "free_energy_kJ_per_mol": 22}]}, "its_clusters_with_outer_waters": [{"hydrogen_bonds_given_to_the_outer_waters": 11, "hydrogen_bonds_taken_from_them": 1, "ωB97M-V_charge_on_them_e": 0.95, "B3LYP-D4_bonds_to_the_centre_Å": {"ring N (like atom 3) of C₂H₃N₃": [2.033], "H₂O": [1.993, 2.002, 2.009, 2.019, 2.02]}, "ωB97M-V_chemical_potential_less_that_with_no_outer_waters_kJ_per_mol": -92.0}], "the_first_cluster's_B3LYP-D4_atoms_Å": "Ga 0.000 0.000 0.000; C -0.019 -0.062 3.064; N -0.298 0.621 1.913; C -0.838 1.773 2.327; N -0.872 1.765 3.654; N -0.359 0.612 4.141; H 0.431 -1.051 3.081; H -1.195 2.585 1.699; O 0.186 -0.582 -1.897; O 1.927 0.596 0.116; O -0.549 1.832 -0.646; O -1.893 -0.660 -0.135; O 0.627 -1.786 0.651; H -1.234 2.509 4.296; H 0.680 -0.018 -2.544; H 0.335 -1.545 -2.105; H 2.005 1.584 0.075; H 2.518 0.250 -0.616; H 0.183 2.497 -0.560; H -0.863 1.890 -1.593; H -2.495 -0.463 0.641; H -2.374 -0.374 -0.975; H -0.038 -2.500 0.486; H 1.474 -2.103 0.203; O 1.718 3.230 -0.382; H 2.209 3.312 -1.240; H 1.927 4.013 0.149; O -1.247 1.931 -3.218; H -0.359 1.695 -3.578; H -1.482 2.792 -3.598; O 2.697 -2.712 -0.697; H 3.124 -1.928 -1.104; H 2.099 -3.054 -1.396; O 0.451 -3.213 -2.299; H -0.251 -3.500 -1.672; H 0.220 -3.588 -3.162; O 2.997 3.027 -2.760; H 3.891 2.652 -2.577; H 3.143 3.807 -3.318; O 1.326 1.078 -3.679; H 1.952 1.800 -3.414; H 1.603 0.780 -4.559; O 5.352 1.741 -2.096; H 6.059 1.649 -2.754; H 5.793 2.057 -1.291; O -3.120 0.114 -2.323; H -2.493 0.725 -2.773; H -3.260 -0.617 -2.944; O 3.500 -0.287 -1.837; H 2.968 -0.130 -2.635; H 4.252 0.348 -1.907; O -1.804 3.658 5.442; H -1.355 4.518 5.401; H -2.747 3.869 5.352; O -3.466 -0.241 1.964; H -3.619 0.699 2.154; H -4.354 -0.614 1.839; O -1.344 -3.423 -0.218; H -1.888 -2.609 -0.236; H -1.861 -4.094 0.253"}], "run_times": ["a search by a learned potential (OrbMol-v2, with a cheap continuum), with single points by B3LYP-D4 in C-PCM water in PySCF, 4 runs (3 to 24 atoms): 18 to 638 s each on 8 vCPUs (AMD EPYC).", "relaxation of the likeliest forms by B3LYP-D4 in C-PCM water, in PySCF, 2 runs (19 to 24 atoms): 287 to 929 s each on 8 vCPUs (AMD EPYC).", "a search by a learned potential (OrbMol-v2, with a cheap continuum), with single points and forces by B3LYP-D4 in C-PCM water in PySCF, 3 runs (22 to 24 atoms): 124 to 577 s each on 8 vCPUs (AMD EPYC, Intel Xeon).", "relaxation of the likeliest forms by B3LYP-D4 in C-PCM water, in PySCF, 2 runs (3 to 8 atoms): 17 to 44 s each on 4 vCPUs (AMD EPYC).", "vibrations by B3LYP-D4 in C-PCM water, in PySCF, 2 runs (3 to 8 atoms): 5 to 62 s each on 4 vCPUs (AMD EPYC).", "def2-TZVPD single points in PySCF, in four functionals in SMD water, and in ωB97M-V also in C-PCM and a vacuum, 9 runs (3 to 24 atoms): 11 to 723 s each on 4 vCPUs (AMD EPYC, Intel Xeon).", "vibrations by B3LYP-D4 in C-PCM water, in PySCF, 3 runs (19 to 24 atoms): 291 to 587 s each on 16 vCPUs (AMD EPYC, Intel Xeon).", "a search of outer waters by a learned potential (OrbMol-v2, with a cheap continuum), 8 runs (44 to 60 atoms): 694 to 1,804 s each on 32 vCPUs (AMD EPYC, Intel Xeon).", "relaxation with outer waters by B3LYP-D4 in C-PCM water, in PySCF, 8 runs (44 to 60 atoms): 395 to 1,115 s each on 16 vCPUs (AMD EPYC, Intel Xeon).", "vibrations with outer waters by B3LYP-D4 in C-PCM water, in PySCF, 12 runs (44 to 60 atoms): 1,163 to 2,632 s each on 32 vCPUs (AMD EPYC, Intel Xeon).", "def2-TZVPD single points in PySCF, in three functionals in SMD water, 6 runs (44 to 55 atoms): 509 to 1,044 s each on 16 vCPUs (AMD EPYC).", "def2-TZVPD single points in PySCF, in three functionals in SMD water, 2 runs (60 atoms): 883 to 930 s each on 32 vCPUs (AMD EPYC, Intel Xeon)."]}